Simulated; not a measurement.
{"formula": "Au3In2Sb2", "space_group": "C2/m", "property": "relaxed structure and formation energy", "method": {"name": "r²SCAN", "program": "dft", "known_error": "On compounds other than oxides and halides in our tests, it missed measured formation enthalpies by 0.06 eV per atom and volumes by 1.6% on average. Its competing phases and elements may have used any of our builds. Put on one zero, their energies agreed within 0.13 meV per atom in nine of ten, but about one magnetic run in fifty ended in another state."}, "notes": ["A learned potential took the relaxation's first steps, and DFT finished it. No distortion of lower symmetry was looked for, except any that an order of spins or orbitals brings, so the crystal may be unstable against one.", "The values with spin–orbit coupling rest on a further run, with no atom moved. All the others leave it out.", "The hull is built from a list of measured and predicted phases of these elements, in the same method. Most of those were relaxed by a learned potential and then loosely by DFT, which in a few left the potential's cell as it was.", "In our tests the cohesive energies of 22 transition metals missed by 0.4 eV per atom on average, and a compound carries its elements' errors in proportion.", "The states at the Fermi level are averaged over about 0.1 eV.", "A label such as Au1 counts that element's sites, in the structure's order.", "The formation energy is relative to fcc Au, tetragonal In and rhombohedral Sb.", "Our list of phases has no other structure of this formula, so none was compared."], "values": {"formation_energy_eV_per_atom": -0.175, "energy_above_hull_meV_per_atom": 10, "cohesive_energy_eV_per_atom": 3.05, "band_gap_eV": 0.0, "states_at_fermi_level_per_eV_per_atom": 0.37, "unenhanced_sommerfeld_coefficient_mJ_per_K2_per_mol_of_atoms": 0.87, "density_g_per_cm3": 10.49, "volume_Å3_per_atom": 24.06, "magnetic_order": "none", "formation_energy_with_spin_orbit_eV_per_atom": -0.185, "band_gap_with_spin_orbit_eV": 0.0, "states_at_fermi_level_with_spin_orbit_per_eV_per_atom": 0.37, "dimensions_of_bonding": 3, "is_polar": false, "nearest_neighbours_Å": {"Au–Sb": 2.73, "Au–In": 2.77}, "neighbours": {"Au1": "2 Sb at 2.76 Å, 4 In at 2.86 Å and 2 Au at 2.97 Å", "Au2": "3 Sb (2 at 2.73 and 1 at 3.02 Å), 3 In (1 at 2.77 and 2 at 2.90 Å) and 1 Au at 2.97 Å", "In": "5 Au (1 at 2.77, 2 at 2.86 and 2 at 2.90 Å) and 1 Sb at 3.45 Å", "Sb": "4 Au (2 at 2.73, 1 at 2.76 and 1 at 3.02 Å), 1 Sb at 2.98 Å and 1 In at 3.45 Å"}, "shortest_distances_of_other_pairs_Å": {"In–In": 3.61}, "lowest_mixture_of_other_formulas": [{"formula": "AuIn", "space_group": "Cmcm", "share_of_atoms": 0.571, "formation_energy_eV_per_atom": -0.28, "structure_is_from": "our own calculations"}, {"formula": "AuSb2", "space_group": "Pa-3", "share_of_atoms": 0.429, "formation_energy_eV_per_atom": -0.059, "structure_is_from": "the Materials Project"}], "energy_above_that_mixture_meV_per_atom": 10}, "structure": {"cell": {"a": 13.009, "b": 4.443, "c": 6.915, "beta": 122.56}, "sites": [["Au", "2a", 0, 0, 0], ["Au", "4i", 0.2703, 0, 0.2882], ["In", "4i", 0.3648, 0, 0.0117], ["Sb", "4i", 0.1046, 0, 0.4686]], "relaxed_in": "r²SCAN", "before_relaxation": {"source": "a guess, made by putting other elements into another crystal's structure, and relaxing or resizing it with learned potentials", "space_group": "C2/m", "cell": {"a": 12.9, "b": 4.453, "c": 6.971, "beta": 122.67}, "sites": [["Au", "2a", 0, 0, 0], ["Au", "4i", 0.2753, 0, 0.293], ["In", "4i", 0.3605, 0, 0.0007], ["Sb", "4i", 0.1027, 0, 0.4633]]}}, "notes_on_the_results": {"notes": ["The relaxed crystal is itself among the listed phases, one built by analogy with a form of Au₃Sn₂Sb₂.", "No lower state came from starting with parallel spins."]}, "run_times": {"relaxation_and_ground_state": ["The learned potential PET-MAD, first guess at the structure, which DFT may not use (7 atoms): 11 s on 4 vCPUs (AMD EPYC).", "r²SCAN single point, 4 runs (7 atoms): from 13 s (60 k-points, spin-polarised) to 22 s (192 k-points, spin-polarised, light settings) on 4 vCPUs (AMD EPYC), summing to 70 s.", "r²SCAN single point (7 atoms, 576 k-points): 11 s on 16 vCPUs (AMD EPYC).", "r²SCAN relaxation, 2 runs (7 atoms): 16 s (270 k-points, 6 steps) and 19 s (576 k-points, 4 steps) on 16 vCPUs (AMD EPYC).", "r²SCAN single point with band energies (7 atoms, 270 k-points, bands at 368 k-points): 14 s on 16 vCPUs (AMD EPYC).", "r²SCAN single point with density of states (7 atoms, 135 k-points, 1,080-point k-mesh for the density of states): 12 s on 16 vCPUs (AMD EPYC).", "r²SCAN+SOC single point with density of states (7 atoms, 135 k-points, 1,080-point k-mesh for the density of states): 36 s on 16 vCPUs (AMD EPYC).", "Together these used 34 vCPU-minutes."]}}